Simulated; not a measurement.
{"series": "Hyperfine couplings: single H atoms in oxygen vacancies in amorphous In–Ga–Zn oxides in which Zn is 1/3 of the cations", "what_changes": "how much of the rest is Ga, in place of In, and the rate of cooling where the members' names differ in it", "about": "These values are gathered from the members' own records, and the series may have further members that aren't given here. A pair of members is compared in the methods that have both. The methods disagree on it if two put it in opposite orders, each by more than any stated margin, and it's otherwise too close to tell if one is within that margin. Signs are counted likewise. A percentage is null where the mean size is within the margin. Agreement between methods doesn't show that they're right.", "quantities": [{"quantity": "the mean over a film of the standard deviation of the whole ESR pattern at charge 0 (with one electron trapped on metals), in mT", "methods_and_checks": ["Plane-wave PAW DFT in VASP 6.6.1, with the potentials In_d, Ga_d_GW, Zn, O and H, at 450 eV, in a periodic amorphous cell of about 72 metal atoms, made self-consistent at the one k-point (¼, ¼, ¼). Each run begins with a rough one in PBEsol, which in a charged cell gives a BRMIX warning, as it starts from neutral atoms. Every run is a single point at a structure that r²SCAN relaxed in our DFT code, in a cell that a learned potential had quenched. A defect's structure is a minimum from a search about one site. It needn't be the lowest there, nor its charge the stable one. The cell has one defect for about 100 O, and a uniform background cancels any charge. Its O are matched to the perfect film's by the least movement, which also names any vacant site, and a distance from the defect is from the nearest of that site and its H. r²SCAN and LAK are meta-GGAs, and HSE06 is a screened hybrid. A hyperfine coupling, as ESR or ENDOR sees it, is between the cell's one unpaired electron and a nucleus, with the atoms at rest, scalar relativity and no spin–orbit coupling. It has an isotropic (Fermi contact) part and a dipolar one, and its principal values include both. The core's polarisation is included for O, and left out for the metals. The nuclear g-factors are 5.586 for ¹H, −0.758 for ¹⁷O, 1.231 for ¹¹⁵In, 1.344 for ⁶⁹Ga and 0.350 for ⁶⁷Zn, from PySCF's table. An atom's spin is that within its own sphere, so the atoms' spins add up to less than one, and H's small sphere holds only about 37% of a neutral H atom's. The spread is the share of the atoms over which the spin lies, by the participation ratio of their spins' sizes. The pattern's standard deviation is that in field of all the ESR lines together, resolved splittings included, from the couplings of all the cell's In, Ga and H, taken as those isotopes, over all directions, at a g of 2 and in a much greater field. It isn't one line's width, and where one nucleus gives most of it, ESR may see separate lines. In, Ga and Zn count as bonded to O within 2.65, 2.35 and 2.5 Å, and to H within 2.45, 2.2 and 2.25, and H to O within 1.3. Such a form is almost never the stable one, and many sites have none. Of about 2,100, 99% lay over the mean of the two neighbouring charges in HSE06, and a neutral H atom by 1.7 to 3.2 eV. In eight small radicals in r²SCAN, each element's largest principal values were on average within 3% of those of PySCF with all electrons. In another, whose spin lies in a p orbital of O, r²SCAN's isotropic part there was 50% too large, and HSE06's 4%. At a Zn with spin in its d shell, the core's term that is left out can exceed the isotropic coupling. In six defects' cells in r²SCAN, four k-points moved the largest isotropic coupling by at most 3%, though in three the gap closed, so a larger cell, which wasn't tried, might not hold the electron so. LAK's and HSE06's values are at r²SCAN's structure, and would differ at their own. No second code has repeated a film. Against the largest principal values at ten nuclei, of interstitial Zn in ZnSe, H in CaF₂, muonium in MgO and the radicals ZnH, GaO and InO, HSE06's median miss was 5%, with eight within 30%, which passes our bars of 15% and three quarters. r²SCAN's was 5%, and LAK's 6%. But the only Ga and In among them, in GaO and InO, were 46 and 68% too small in HSE06, 30 and 44% in r²SCAN, and 10 and 12% in LAK. We found no measured coupling of a vacancy, or in a film. Sites with no such form, which can be most of them, give no value. Two sites that lead to one form count once, and a quantity is over those that have it in all its methods. The methods share their atoms, so they can agree on a difference that is only the sample's scatter."], "members": [{"member": "In:Ga:Zn = 2:0:1, cooled at 30 K/ps", "note": "Over 11 values, with a standard error of about 35.3. In 9, the form is shallow in r²SCAN, and may ionise in a larger cell. In 3, the form relaxes to another structure in HSE06. In 2, the form is a separate and much higher structure. In 1, the form relaxes to another structure in HSE06, and ionises. In 2, the form lies over another that a wider search found at its site.", "r²SCAN": 299.2, "LAK": 310.6, "HSE06": 319.9}, {"member": "In:Ga:Zn = 5:1:3, cooled at 10 K/ps", "note": "Over 5 values, with a standard error of about 82.0. In 2, the form lies over another that a wider search found at its site. In 3, the form is shallow in r²SCAN, and may ionise in a larger cell. In 1, the form relaxes to another structure in HSE06. In 1, the form relaxes to another structure in HSE06, and ionises.", "r²SCAN": 292.3, "LAK": 300.2, "HSE06": 311.2}, {"member": "In:Ga:Zn = 3:1:2, cooled at 10 K/ps", "note": "Over 7 values, with a standard error of about 119.9. In 5, the form is shallow in r²SCAN, and may ionise in a larger cell. In 2, the form lies over another that a wider search found at its site.", "r²SCAN": 369.2, "LAK": 393.3, "HSE06": 400.5}, {"member": "In:Ga:Zn = 4:2:3, cooled at 10 K/ps", "note": "Over 12 values, with a standard error of about 60.7. In 9, the form is shallow in r²SCAN, and may ionise in a larger cell. In 3, the form is a separate and much higher structure. In 3, the form lies over another that a wider search found at its site.", "r²SCAN": 298.1, "LAK": 312.5, "HSE06": 318.6}, {"member": "In:Ga:Zn = 1:1:1, cooled at 10 K/ps", "note": "Over 34 values, with a standard error of about 41.7. In 13, the form lies over another that a wider search found at its site. In 4, the form relaxes to another structure in HSE06. In 24, the form is shallow in r²SCAN, and may ionise in a larger cell. In 5, the form is a separate and much higher structure. In 1, the form relaxes to another structure in HSE06, and ionises.", "r²SCAN": 314.1, "LAK": 324.6, "HSE06": 339.9}, {"member": "In:Ga:Zn = 1:3:2, cooled at 10 K/ps", "note": "Over 23 values, with a standard error of about 34.1. In 7, the form lies over another that a wider search found at its site. In 5, the form is shallow in r²SCAN, and may ionise in a larger cell. In 1, the form is a separate and much higher structure.", "r²SCAN": 172.1, "LAK": 174.6, "HSE06": 178.9}, {"member": "In:Ga:Zn = 0:2:1, cooled at 10 K/ps", "note": "Over 26 values, with a standard error of about 6.9. In 9, the form is shallow in r²SCAN, and may ionise in a larger cell. In 2, the form relaxes to another structure in HSE06. In 4, the form lies over another that a wider search found at its site.", "r²SCAN": 102.2, "LAK": 106.6, "HSE06": 106.0}], "agreement": {"margin": 169.6, "all methods": {"on_each_member's_sign": {"agree": 6, "disagree": 0, "too_close_to_tell": 1}, "on_each_pair's_order": {"agree": 6, "disagree": 0, "too_close_to_tell": 15}}, "LAK against r²SCAN": {"on_each_member's_sign": {"agree": 6, "disagree": 0, "too_close_to_tell": 1}, "on_each_pair's_order": {"agree": 6, "disagree": 0, "too_close_to_tell": 15}, "mean_difference": 10.7, "mean_absolute_difference_as_percent_of_the_mean_size": 4.1, "mean_absolute_difference_in_changes_between_members_as_percent_of_their_mean_size": null}, "HSE06 against r²SCAN": {"on_each_member's_sign": {"agree": 6, "disagree": 0, "too_close_to_tell": 1}, "on_each_pair's_order": {"agree": 6, "disagree": 0, "too_close_to_tell": 15}, "mean_difference": 18.3, "mean_absolute_difference_as_percent_of_the_mean_size": 6.9, "mean_absolute_difference_in_changes_between_members_as_percent_of_their_mean_size": null}}}, {"quantity": "the mean over a film of ¹H's isotropic coupling at an H that isn't a hydroxyl's at charge 0 (with one electron trapped on metals), in MHz", "methods_and_checks": ["Plane-wave PAW DFT in VASP 6.6.1, with the potentials In_d, Ga_d_GW, Zn, O and H, at 450 eV, in a periodic amorphous cell of about 72 metal atoms, made self-consistent at the one k-point (¼, ¼, ¼). Each run begins with a rough one in PBEsol, which in a charged cell gives a BRMIX warning, as it starts from neutral atoms. Every run is a single point at a structure that r²SCAN relaxed in our DFT code, in a cell that a learned potential had quenched. A defect's structure is a minimum from a search about one site. It needn't be the lowest there, nor its charge the stable one. The cell has one defect for about 100 O, and a uniform background cancels any charge. Its O are matched to the perfect film's by the least movement, which also names any vacant site, and a distance from the defect is from the nearest of that site and its H. r²SCAN and LAK are meta-GGAs, and HSE06 is a screened hybrid. A hyperfine coupling, as ESR or ENDOR sees it, is between the cell's one unpaired electron and a nucleus, with the atoms at rest, scalar relativity and no spin–orbit coupling. It has an isotropic (Fermi contact) part and a dipolar one, and its principal values include both. The core's polarisation is included for O, and left out for the metals. The nuclear g-factors are 5.586 for ¹H, −0.758 for ¹⁷O, 1.231 for ¹¹⁵In, 1.344 for ⁶⁹Ga and 0.350 for ⁶⁷Zn, from PySCF's table. An atom's spin is that within its own sphere, so the atoms' spins add up to less than one, and H's small sphere holds only about 37% of a neutral H atom's. The spread is the share of the atoms over which the spin lies, by the participation ratio of their spins' sizes. The pattern's standard deviation is that in field of all the ESR lines together, resolved splittings included, from the couplings of all the cell's In, Ga and H, taken as those isotopes, over all directions, at a g of 2 and in a much greater field. It isn't one line's width, and where one nucleus gives most of it, ESR may see separate lines. In, Ga and Zn count as bonded to O within 2.65, 2.35 and 2.5 Å, and to H within 2.45, 2.2 and 2.25, and H to O within 1.3. Such a form is almost never the stable one, and many sites have none. Of about 2,100, 99% lay over the mean of the two neighbouring charges in HSE06, and a neutral H atom by 1.7 to 3.2 eV. In eight small radicals in r²SCAN, each element's largest principal values were on average within 3% of those of PySCF with all electrons. In another, whose spin lies in a p orbital of O, r²SCAN's isotropic part there was 50% too large, and HSE06's 4%. At a Zn with spin in its d shell, the core's term that is left out can exceed the isotropic coupling. In six defects' cells in r²SCAN, four k-points moved the largest isotropic coupling by at most 3%, though in three the gap closed, so a larger cell, which wasn't tried, might not hold the electron so. LAK's and HSE06's values are at r²SCAN's structure, and would differ at their own. No second code has repeated a film. Against the largest principal values at ten nuclei, of interstitial Zn in ZnSe, H in CaF₂, muonium in MgO and the radicals ZnH, GaO and InO, HSE06's median miss was 5%, with eight within 30%, which passes our bars of 15% and three quarters. r²SCAN's was 5%, and LAK's 6%. But the only Ga and In among them, in GaO and InO, were 46 and 68% too small in HSE06, 30 and 44% in r²SCAN, and 10 and 12% in LAK. We found no measured coupling of a vacancy, or in a film. Sites with no such form, which can be most of them, give no value. Two sites that lead to one form count once, and a quantity is over those that have it in all its methods. The methods share their atoms, so they can agree on a difference that is only the sample's scatter."], "members": [{"member": "In:Ga:Zn = 2:0:1, cooled at 30 K/ps", "note": "Over 11 values, with a standard error of about 20. In 9, the form is shallow in r²SCAN, and may ionise in a larger cell. In 3, the form relaxes to another structure in HSE06. In 2, the form is a separate and much higher structure. In 1, the form relaxes to another structure in HSE06, and ionises. In 2, the form lies over another that a wider search found at its site.", "r²SCAN": 87.0, "LAK": 78.0, "HSE06": 77.0}, {"member": "In:Ga:Zn = 5:1:3, cooled at 10 K/ps", "note": "Over 5 values, with a standard error of about 15. In 2, the form lies over another that a wider search found at its site. In 3, the form is shallow in r²SCAN, and may ionise in a larger cell. In 1, the form relaxes to another structure in HSE06. In 1, the form relaxes to another structure in HSE06, and ionises.", "LAK": 54.0, "HSE06": 49.0}, {"member": "In:Ga:Zn = 3:1:2, cooled at 10 K/ps", "note": "Over 7 values, with a standard error of about 13. In 5, the form is shallow in r²SCAN, and may ionise in a larger cell. In 2, the form lies over another that a wider search found at its site.", "r²SCAN": 86.0, "LAK": 76.0, "HSE06": 74.0}, {"member": "In:Ga:Zn = 4:2:3, cooled at 10 K/ps", "note": "Over 12 values, with a standard error of about 28. In 9, the form is shallow in r²SCAN, and may ionise in a larger cell. In 3, the form is a separate and much higher structure. In 3, the form lies over another that a wider search found at its site.", "r²SCAN": 110.0, "LAK": 102.0, "HSE06": 101.0}, {"member": "In:Ga:Zn = 1:1:1, cooled at 10 K/ps", "note": "Over 34 values, with a standard error of about 13. In 13, the form lies over another that a wider search found at its site. In 4, the form relaxes to another structure in HSE06. In 24, the form is shallow in r²SCAN, and may ionise in a larger cell. In 5, the form is a separate and much higher structure. In 1, the form relaxes to another structure in HSE06, and ionises.", "r²SCAN": 78.0, "LAK": 72.0, "HSE06": 70.0}, {"member": "In:Ga:Zn = 1:3:2, cooled at 10 K/ps", "note": "Over 23 values, with a standard error of about 14. In 7, the form lies over another that a wider search found at its site. In 5, the form is shallow in r²SCAN, and may ionise in a larger cell. In 1, the form is a separate and much higher structure."}, {"member": "In:Ga:Zn = 0:2:1, cooled at 10 K/ps", "note": "Over 26 values, with a standard error of about 10. In 9, the form is shallow in r²SCAN, and may ionise in a larger cell. In 2, the form relaxes to another structure in HSE06. In 4, the form lies over another that a wider search found at its site.", "r²SCAN": 58.0, "LAK": 54.0, "HSE06": 52.0}]}, {"quantity": "the mean over a film of ¹¹⁵In's isotropic coupling at the metal with the most spin at charge 0 (with one electron trapped on metals), in MHz", "methods_and_checks": ["Plane-wave PAW DFT in VASP 6.6.1, with the potentials In_d, Ga_d_GW, Zn, O and H, at 450 eV, in a periodic amorphous cell of about 72 metal atoms, made self-consistent at the one k-point (¼, ¼, ¼). Each run begins with a rough one in PBEsol, which in a charged cell gives a BRMIX warning, as it starts from neutral atoms. Every run is a single point at a structure that r²SCAN relaxed in our DFT code, in a cell that a learned potential had quenched. A defect's structure is a minimum from a search about one site. It needn't be the lowest there, nor its charge the stable one. The cell has one defect for about 100 O, and a uniform background cancels any charge. Its O are matched to the perfect film's by the least movement, which also names any vacant site, and a distance from the defect is from the nearest of that site and its H. r²SCAN and LAK are meta-GGAs, and HSE06 is a screened hybrid. A hyperfine coupling, as ESR or ENDOR sees it, is between the cell's one unpaired electron and a nucleus, with the atoms at rest, scalar relativity and no spin–orbit coupling. It has an isotropic (Fermi contact) part and a dipolar one, and its principal values include both. The core's polarisation is included for O, and left out for the metals. The nuclear g-factors are 5.586 for ¹H, −0.758 for ¹⁷O, 1.231 for ¹¹⁵In, 1.344 for ⁶⁹Ga and 0.350 for ⁶⁷Zn, from PySCF's table. An atom's spin is that within its own sphere, so the atoms' spins add up to less than one, and H's small sphere holds only about 37% of a neutral H atom's. The spread is the share of the atoms over which the spin lies, by the participation ratio of their spins' sizes. The pattern's standard deviation is that in field of all the ESR lines together, resolved splittings included, from the couplings of all the cell's In, Ga and H, taken as those isotopes, over all directions, at a g of 2 and in a much greater field. It isn't one line's width, and where one nucleus gives most of it, ESR may see separate lines. In, Ga and Zn count as bonded to O within 2.65, 2.35 and 2.5 Å, and to H within 2.45, 2.2 and 2.25, and H to O within 1.3. Such a form is almost never the stable one, and many sites have none. Of about 2,100, 99% lay over the mean of the two neighbouring charges in HSE06, and a neutral H atom by 1.7 to 3.2 eV. In eight small radicals in r²SCAN, each element's largest principal values were on average within 3% of those of PySCF with all electrons. In another, whose spin lies in a p orbital of O, r²SCAN's isotropic part there was 50% too large, and HSE06's 4%. At a Zn with spin in its d shell, the core's term that is left out can exceed the isotropic coupling. In six defects' cells in r²SCAN, four k-points moved the largest isotropic coupling by at most 3%, though in three the gap closed, so a larger cell, which wasn't tried, might not hold the electron so. LAK's and HSE06's values are at r²SCAN's structure, and would differ at their own. No second code has repeated a film. Against the largest principal values at ten nuclei, of interstitial Zn in ZnSe, H in CaF₂, muonium in MgO and the radicals ZnH, GaO and InO, HSE06's median miss was 5%, with eight within 30%, which passes our bars of 15% and three quarters. r²SCAN's was 5%, and LAK's 6%. But the only Ga and In among them, in GaO and InO, were 46 and 68% too small in HSE06, 30 and 44% in r²SCAN, and 10 and 12% in LAK. We found no measured coupling of a vacancy, or in a film. Sites with no such form, which can be most of them, give no value. Two sites that lead to one form count once, and a quantity is over those that have it in all its methods. The methods share their atoms, so they can agree on a difference that is only the sample's scatter."], "members": [{"member": "In:Ga:Zn = 2:0:1, cooled at 30 K/ps", "note": "Over 11 values, with a standard error of about 397. In 9, the form is shallow in r²SCAN, and may ionise in a larger cell. In 3, the form relaxes to another structure in HSE06. In 2, the form is a separate and much higher structure. In 1, the form relaxes to another structure in HSE06, and ionises. In 2, the form lies over another that a wider search found at its site.", "r²SCAN": 2700.0, "LAK": 2815.0, "HSE06": 2891.0}, {"member": "In:Ga:Zn = 5:1:3, cooled at 10 K/ps", "note": "Over 4 values, with a standard error of about 806. In 2, the form lies over another that a wider search found at its site. In 2, the form is shallow in r²SCAN, and may ionise in a larger cell. In 1, the form relaxes to another structure in HSE06. In 1, the form relaxes to another structure in HSE06, and ionises."}, {"member": "In:Ga:Zn = 3:1:2, cooled at 10 K/ps", "note": "Over 4 values, with a standard error of about 1158. In 4, the form is shallow in r²SCAN, and may ionise in a larger cell. In 1, the form lies over another that a wider search found at its site.", "r²SCAN": 5496.0, "LAK": 5882.0, "HSE06": 5997.0}, {"member": "In:Ga:Zn = 4:2:3, cooled at 10 K/ps", "note": "Over 8 values, with a standard error of about 595. In 5, the form is shallow in r²SCAN, and may ionise in a larger cell. In 1, the form is a separate and much higher structure. In 3, the form lies over another that a wider search found at its site.", "r²SCAN": 3849.0, "LAK": 4058.0, "HSE06": 4129.0}, {"member": "In:Ga:Zn = 1:1:1, cooled at 10 K/ps", "note": "Over 21 values, with a standard error of about 419. In 16, the form is shallow in r²SCAN, and may ionise in a larger cell. In 8, the form lies over another that a wider search found at its site. In 3, the form is a separate and much higher structure. In 3, the form relaxes to another structure in HSE06. In 1, the form relaxes to another structure in HSE06, and ionises.", "r²SCAN": 4369.0, "LAK": 4527.0, "HSE06": 4753.0}, {"member": "In:Ga:Zn = 1:3:2, cooled at 10 K/ps", "note": "Over 4 values, with a standard error of about 796.", "r²SCAN": 4585.0, "LAK": 4699.0, "HSE06": 4775.0}]}, {"quantity": "the mean over a film of ⁶⁹Ga's isotropic coupling at the metal with the most spin at charge 0 (with one electron trapped on metals), in MHz", "methods_and_checks": ["Plane-wave PAW DFT in VASP 6.6.1, with the potentials In_d, Ga_d_GW, Zn, O and H, at 450 eV, in a periodic amorphous cell of about 72 metal atoms, made self-consistent at the one k-point (¼, ¼, ¼). Each run begins with a rough one in PBEsol, which in a charged cell gives a BRMIX warning, as it starts from neutral atoms. Every run is a single point at a structure that r²SCAN relaxed in our DFT code, in a cell that a learned potential had quenched. A defect's structure is a minimum from a search about one site. It needn't be the lowest there, nor its charge the stable one. The cell has one defect for about 100 O, and a uniform background cancels any charge. Its O are matched to the perfect film's by the least movement, which also names any vacant site, and a distance from the defect is from the nearest of that site and its H. r²SCAN and LAK are meta-GGAs, and HSE06 is a screened hybrid. A hyperfine coupling, as ESR or ENDOR sees it, is between the cell's one unpaired electron and a nucleus, with the atoms at rest, scalar relativity and no spin–orbit coupling. It has an isotropic (Fermi contact) part and a dipolar one, and its principal values include both. The core's polarisation is included for O, and left out for the metals. The nuclear g-factors are 5.586 for ¹H, −0.758 for ¹⁷O, 1.231 for ¹¹⁵In, 1.344 for ⁶⁹Ga and 0.350 for ⁶⁷Zn, from PySCF's table. An atom's spin is that within its own sphere, so the atoms' spins add up to less than one, and H's small sphere holds only about 37% of a neutral H atom's. The spread is the share of the atoms over which the spin lies, by the participation ratio of their spins' sizes. The pattern's standard deviation is that in field of all the ESR lines together, resolved splittings included, from the couplings of all the cell's In, Ga and H, taken as those isotopes, over all directions, at a g of 2 and in a much greater field. It isn't one line's width, and where one nucleus gives most of it, ESR may see separate lines. In, Ga and Zn count as bonded to O within 2.65, 2.35 and 2.5 Å, and to H within 2.45, 2.2 and 2.25, and H to O within 1.3. Such a form is almost never the stable one, and many sites have none. Of about 2,100, 99% lay over the mean of the two neighbouring charges in HSE06, and a neutral H atom by 1.7 to 3.2 eV. In eight small radicals in r²SCAN, each element's largest principal values were on average within 3% of those of PySCF with all electrons. In another, whose spin lies in a p orbital of O, r²SCAN's isotropic part there was 50% too large, and HSE06's 4%. At a Zn with spin in its d shell, the core's term that is left out can exceed the isotropic coupling. In six defects' cells in r²SCAN, four k-points moved the largest isotropic coupling by at most 3%, though in three the gap closed, so a larger cell, which wasn't tried, might not hold the electron so. LAK's and HSE06's values are at r²SCAN's structure, and would differ at their own. No second code has repeated a film. Against the largest principal values at ten nuclei, of interstitial Zn in ZnSe, H in CaF₂, muonium in MgO and the radicals ZnH, GaO and InO, HSE06's median miss was 5%, with eight within 30%, which passes our bars of 15% and three quarters. r²SCAN's was 5%, and LAK's 6%. But the only Ga and In among them, in GaO and InO, were 46 and 68% too small in HSE06, 30 and 44% in r²SCAN, and 10 and 12% in LAK. We found no measured coupling of a vacancy, or in a film. Sites with no such form, which can be most of them, give no value. Two sites that lead to one form count once, and a quantity is over those that have it in all its methods. The methods share their atoms, so they can agree on a difference that is only the sample's scatter."], "members": [{"member": "In:Ga:Zn = 1:1:1, cooled at 10 K/ps", "note": "Over 9 values, with a standard error of about 281. In 2, the form lies over another that a wider search found at its site. In 1, the form relaxes to another structure in HSE06. In 7, the form is shallow in r²SCAN, and may ionise in a larger cell. In 1, the form is a separate and much higher structure.", "r²SCAN": 2448.0, "LAK": 2609.0, "HSE06": 2558.0}, {"member": "In:Ga:Zn = 1:3:2, cooled at 10 K/ps", "note": "Over 17 values, with a standard error of about 232. In 7, the form lies over another that a wider search found at its site. In 4, the form is shallow in r²SCAN, and may ionise in a larger cell. In 1, the form is a separate and much higher structure.", "r²SCAN": 2155.0, "LAK": 2243.0, "HSE06": 2206.0}, {"member": "In:Ga:Zn = 0:2:1, cooled at 10 K/ps", "note": "Over 25 values, with a standard error of about 186. In 9, the form is shallow in r²SCAN, and may ionise in a larger cell. In 2, the form relaxes to another structure in HSE06. In 4, the form lies over another that a wider search found at its site.", "r²SCAN": 2529.0, "LAK": 2650.0, "HSE06": 2624.0}], "agreement": {"margin": 397.0, "all methods": {"on_each_member's_sign": {"agree": 3, "disagree": 0}, "on_each_pair's_order": {"agree": 0, "disagree": 0, "too_close_to_tell": 3}}, "LAK against r²SCAN": {"on_each_member's_sign": {"agree": 3, "disagree": 0}, "on_each_pair's_order": {"agree": 0, "disagree": 0, "too_close_to_tell": 3}, "mean_difference": 123.0, "mean_absolute_difference_as_percent_of_the_mean_size": 5.2, "mean_absolute_difference_in_changes_between_members_as_percent_of_their_mean_size": null}, "HSE06 against r²SCAN": {"on_each_member's_sign": {"agree": 3, "disagree": 0}, "on_each_pair's_order": {"agree": 0, "disagree": 0, "too_close_to_tell": 3}, "mean_difference": 85.3, "mean_absolute_difference_as_percent_of_the_mean_size": 3.6, "mean_absolute_difference_in_changes_between_members_as_percent_of_their_mean_size": null}}}]}